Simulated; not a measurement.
{"formula": "RbZn2(HPO4)(PO4)", "space_group": "P-1", "property": "point defect", "of": {"defect": "F on O's site", "site": ["O", "2i", 0.4285, 0.6951, 0.5493]}, "method": {"name": "r²SCAN supercell at one k-point, searched from several starting structures in PBEsol, corrected for its size, and set against HSE06's band edges", "program": "VASP 6.6.1, with our DFT code for the band edges and the permittivity, and pydefect 0.10.1 for the correction"}, "notes": ["The remaining notes are on the crystal's structure and ground state.", "The gap in r²SCAN is typically 20 to 30% too narrow, by our tests."], "caution": "Some of these results are doubtful; see the notes after them.", "values": {"host_band_gap_eV": 5.96, "stable_charges": [1, -1], "transition_levels": [{"charges": "+1/-1", "above_valence_band_eV": 3.53, "below_conduction_band_eV": 2.43}], "formation_energy_with_fermi_level_at_valence_band_top_eV": {"+1": -1.84, "-1": 5.22}, "formation_energy_with_fermi_level_in_mid_gap_eV": 1.14, "growth_for_these_energies": {"favours_the_defect": "most", "chemical_potentials_from_elements_at_0_K_eV": {"F": -2.97, "O": -1.85}, "in_equilibrium_with": ["H₂ gas at 1000 K and 1 bar", "solid Rb₂Zn₂(HPO₄)₃", "solid RbZnF₃ from the Materials Project", "solid Zn₂(PO₄)F (structure by analogy)", "solid Rb₂Zn₃(P₂O₇)₂ from the Materials Project"]}}, "structure": {"cell": {"a": 5.237, "b": 8.87, "c": 9.76, "alpha": 75.36, "beta": 77.3, "gamma": 73.74}, "sites": [["Rb", "2i", 0.2079, 0.2064, 0.3213], ["Zn", "2i", 0.1144, 0.1166, 0.7734], ["Zn", "2i", 0.3094, 0.3887, 0.8883], ["H", "2i", 0.44, 0.5797, 0.5963], ["P", "2i", 0.17, 0.7443, 0.9506], ["P", "2i", 0.3876, 0.7471, 0.3862], ["O", "2i", 0.0282, 0.2686, 0.9021], ["O", "2i", 0.0706, 0.9046, 0.8528], ["O", "2i", 0.0849, 0.7971, 0.3863], ["O", "2i", 0.1475, 0.6116, 0.8823], ["O", "2i", 0.4285, 0.6951, 0.5493], ["O", "2i", 0.4557, 0.7265, 0.9757], ["O", "2i", 0.4732, 0.3983, 0.6844], ["O", "2i", 0.4834, 0.1119, 0.6801]], "relaxed_in": "r²SCAN", "starting_structure": "a measured one from the Crystallography Open Database"}, "ground_state": {"method": "r²SCAN", "program": "our DFT code", "energy_above_hull_meV_per_atom": 0, "magnetic_order": "none"}, "notes_on_the_results": {"notes": ["Charges from +1 to −1 were calculated, in a supercell of 84 atoms whose images lie 11.4 Å apart. There, at one mean-value k-point, away from Γ, VASP relaxed 13 defect structures with PBEsol, and then, with r²SCAN, the best at each charge that the defect held. A relaxation stops, often at its first step in the second functional, once it is predicted to gain under 4 meV more in the first or 8 meV in the second, and that gain is counted. One that runs out of steps may have up to 50 meV left. The size correction (after Kumagai and Oba) uses a static permittivity of 5.0 to 5.9 by axis. Of three sites it is on the one that is lowest at a charge of +1, by 0.06 and 0.15 eV in PBEsol. Its other charges were started only there, and on another site its levels may differ. Of the eight sites that O has, only three were calculated.", "Aligned by the mean electrostatic potential, HSE06's valence-band top lies 0.91 eV below r²SCAN's, and its conduction-band bottom 0.40 eV above r²SCAN's, whose gap is 4.65 eV with the supercell's settings. Unless it is said below, a deep level stays put while those edges move, so its depth changes by that edge's shift.", "The level (+1/−1) takes more than one electron at once (negative U), and there the charge 0 lies 0.53 eV higher with its electron self-trapped (and its self-interaction taken out).", "At a charge of +1, it has 1 P at 1.63 Å and 1 H at 1.70 Å, where O had 1 H at 1.00 Å and 1 P at 1.59 Å. At a charge of −1, it has 1 Zn at 2.02 Å, 1 H at 2.44 Å and 3 Rb at 2.82 to 2.87 Å, where O had 1 H at 1.00 Å, 1 P at 1.59 Å and 1 Rb at 2.92 Å (of which 1 P is now 2.98 Å away), and lies 2.3 Å off the site, and one H atom has moved 1.1 Å towards the defect's site.", "These further numbers aren't settled. The distortion that traps the electron costs 3.56 eV, so that its light would peak at 0.50 eV.", "With the Fermi level at the valence-band top, the formation energy is 2.22 eV at a charge of 0. By these runs that charge is never stable.", "F₂, H₂ and O₂ are taken as no richer than at 1000 K and 1 bar, and all else is at 0 K. With the Fermi level less than 1.84 eV above the valence-band top, or less than 0.74 eV below the conduction-band bottom, its energy is below zero, so it would form until it had pushed the Fermi level back.", "At a charge of −1 it has moved so far that it is really an interstitial beside a vacancy. Only the nearest neighbours are listed, so longer bonds may be left out. HSE06 often makes so wide a gap too narrow, by a few tenths of an eV or, in the widest, by over 2 eV, so levels may lie further from one edge or both than is given, and one just inside the true gap may be missed. The edges' error also passes into the formation energies of charged states, and of those with a shallow or localised carrier."], "on_the_method": {"known_error": "Twenty donors' levels were 0.15 eV from measured ones on average, but the seven deeper than 0.1 eV were 0.4 off and the worst 1.4; formation energies were 0.5 eV off for Schottky and Frenkel pairs, nearly all in halides, and a like calculation of neutral oxygen vacancies was 0.8 eV off."}}, "run_times": {"this_property": ["Our DFT code, r²SCAN single point (28 atoms, 24 k-points): 17 s on 4 vCPUs (AMD EPYC).", "Our DFT code, HSE06 single point with band energies (28 atoms, 18 k-points, bands at 1 k-point): 3.2 min on 16 vCPUs (AMD EPYC).", "Our DFT code, r²SCAN single point with band energies (28 atoms, 56 k-points, bands at 4 k-points): 9 s on 16 vCPUs (AMD EPYC).", "Our DFT code, r²SCAN DFPT Γ-point phonons, permittivity and Born charges with their ground state (28 atoms, 24 k-points, further k-points of its own for the field's response): 86 s on 16 vCPUs (AMD EPYC).", "pydefect, finite-size charge corrections, 18 runs: 2 to 4 s each on 4 vCPUs (AMD EPYC), summing to 54 s.", "Its runs, timed or not, include those on the perfect crystal, and any on an element, but not those behind its hull of competing phases."]}}